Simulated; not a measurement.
{"formula": "Sc12Co6In", "space_group": "Im-3", "property": "magnetocrystalline anisotropy and orbital moments", "method": {"name": "r²SCAN with spin–orbit coupling, by second variation with a local stand-in for r²SCAN's exchange–correlation kernel in the spins' response", "program": "dft", "known_error": "We haven't tested its orbital moments against measurements."}, "notes": ["Orbital moments are means over a site's atoms, within atomic spheres, in second variation, and positive where parallel to the atom's spin.", "The finest k-mesh has 125 points, with 198 empty bands and a smearing of 0.1 eV.", "The remaining notes are on the crystal's structure and ground state.", "r²SCAN puts the magnetic metals Cr, Fe and Co too low in energy beside many of their compounds, so one that has been made can seem unstable, most of all where that element is among its competing phases.", "r²SCAN can give a metal moments that are too large, or that the real one lacks, and can choose the wrong order."], "structure": {"cell": {"a": 8.994}, "sites": [["Sc", "24g", 0, 0.1953, 0.2966], ["Co", "12e", 0.1191, 0, 0.5], ["In", "2a", 0, 0, 0]], "relaxed_in": "r²SCAN", "starting_structure": "a calculated one from the Alexandria database"}, "values": {"anisotropy_constant_MJ_per_m3": null, "orbital_moments_μB": {"spins along a": {"Sc": -0.002, "Co": 0.032}}}, "ground_state": {"method": "r²SCAN", "program": "dft", "energy_above_hull_meV_per_atom": 47, "magnetic_order": "ferrimagnetic"}, "notes_on_the_results": {"notes": ["Spin–orbit coupling is added to the collinear state by second variation. In r²SCAN the spin moments within atomic spheres are Sc −0.13, Co 0.80 μB.", "The crystal and its order are cubic, so to second order in the coupling no direction is favoured. The fourth-order constant that is left isn't calculated. In a metal it is usually some hundredths of a MJ/m³, but can be much more where an atom has a large orbital moment."]}, "run_times": {"this_property": ["r²SCAN single point with force-theorem magnetic anisotropy (19 atoms, 5×5×5 k-mesh, spin-polarised): 29 s on 16 vCPUs (AMD EPYC)."]}}